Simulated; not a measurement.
{"formula": "Rb5LiO2Te", "space_group": "P4/mmm", "property": "point defect", "of": {"defect": "Li vacancy"}, "method": {"name": "r²SCAN+rVV10 supercell at one k-point, searched from several starting structures in PBEsol, corrected for its size, and set against HSE06's band edges", "program": "VASP 6.6.1, with our DFT code for the band edges and the permittivity, and pydefect 0.10.1 for the correction"}, "notes": ["Charges from +3 to −1 were calculated, in a supercell of 54 atoms whose images lie 12.3 Å apart. There, at one mean-value k-point, away from Γ, VASP relaxed 18 defect structures with PBEsol, and then, with r²SCAN+rVV10, the best at each charge that the defect held. A relaxation stops, often at its first step in the second functional, once it is predicted to gain under 4 meV more in the first or 8 meV in the second, and that gain is counted. One that runs out of steps may have up to 50 meV left. The size correction (after Kumagai and Oba) uses a static permittivity of 7.4 to 7.7 by axis.", "Only the nearest neighbours are listed, so longer bonds may be left out.", "The remaining notes are on the crystal's structure and ground state.", "Without spin–orbit coupling, a narrow gap in r²SCAN+rVV10 of a compound of Sb, Te, Hg or Tl can be too wide as well as too narrow."], "caution": "Some of these results are doubtful; see the notes after them.", "values": {"stable_charges": null, "transition_levels": null, "formation_energy_with_fermi_level_at_valence_band_top_eV": null, "formation_energy_with_fermi_level_in_mid_gap_eV": null}, "structure": {"cell": {"a": 5.541, "c": 9.422}, "sites": [["Rb", "1a", 0, 0, 0], ["Rb", "4i", 0, 0.5, 0.2624], ["Li", "1b", 0, 0, 0.5], ["O", "2g", 0, 0, 0.3127], ["Te", "1c", 0.5, 0.5, 0]], "relaxed_in": "r²SCAN+rVV10", "starting_structure": "a calculated one from the Alexandria database"}, "ground_state": {"method": "r²SCAN+rVV10", "program": "our DFT code", "energy_above_hull_meV_per_atom": 41, "magnetic_order": "none"}, "notes_on_the_results": {"notes": ["The band edges are HSE06's, by our DFT code, 2.0 eV apart. Aligned by the mean electrostatic potential, HSE06's valence-band top lies 0.60 eV below r²SCAN+rVV10's, and its conduction-band bottom 0.41 eV above r²SCAN+rVV10's, whose gap is 0.94 eV with the supercell's settings. These values leave out spin–orbit coupling, which hardly changes the ground state's gap. Unless it is said below, a deep level stays put while those edges move, so its depth changes by that edge's shift.", "The defect's levels aren't settled, since at a charge of +2 a run didn't finish or didn't settle.", "The study goes on without counting those runs of the defect, so none of the numbers below is settled. That leaves no calculated state at a charge of +2, though one there may be stable. It may lie far lower, so any formation energy below may be far too high, and any charge beyond those that were calculated is a guess. As the Fermi level rises through the gap, the defect's charge goes from +1 to −1. (+1/−1) lies 1.48 eV above the valence-band top and 0.48 eV below the conduction-band bottom. It takes more than one electron at once, but there the charge 0 lies 0.01 eV higher, so near that a negative U isn't shown. A missing state could only deepen the acceptor level.", "At a charge of −1, its 2 nearest O (at first 1.77 Å away) move about 0.35 Å outwards. At a charge of +1, one O atom nearby moves 1.5 Å, into the empty site, and then has 1 O at 1.51 Å, while one other O atom moves 1.3 Å towards the site.", "Formation energy, not settled: 1.03 eV with the Fermi level in mid-gap (0.05 eV at the valence-band top and 1.05 eV at the conduction-band bottom), under the conditions of growth that favour the defect most, with a chemical potential, counted from the element at 0 K, of −1.89 eV for Li, in equilibrium with solid Rb₂O from the Materials Project, solid Rb₆OTe₂ from Alexandria, solid RbLiO (structure by analogy) and solid Rb₄TeO₅ (structure by analogy). Under the conditions that favour it least, it costs 0.53 eV more. These energies put the crystal 41 meV per atom above its competing phases of other formulas, so it is taken as level with them, which narrows the chemical potentials' range or fixes them.", "At a charge of −1 the defect can capture a hole from the valence-band top, which frees 1.46 eV. Its luminescence isn't settled, since its levels aren't, so these numbers are only for information. The atoms then move, by 2.9 amu^½ Å in mass-weighted distance, and give 0.51 eV to phonons, so the emission peaks at 0.96 eV. Of that relaxation, 0.29 eV is the correction for the cell's size, mostly for the ions' polarisation beyond it. The motion and its forces are only those within the cell. By the forces that set off that motion, the phonons' mean energy is 21 meV, and so the Huang–Rhys factor is 24. That makes the band 0.25 eV wide at half its height in the cold, and 0.39 eV at 300 K. The two states' parabolas cross 0.45 eV up, which is the classical barrier to capture without light. Any error in HSE06's gap passes into these energies. This capture is at the level (0/−1), 1.46 eV above the valence-band top and 0.49 eV below the conduction-band bottom. That isn't among the levels above, since the state at a charge of 0 misses being stable by 0.01 eV where it comes nearest. In that state, with one unpaired electron and 87% of the atoms' spin on two O, its 2 nearest O (at first 1.77 Å away) move about 0.25 Å outwards."], "on_the_method": {"known_error": "This sort of defect wasn't checked systematically, but donors' levels deeper than 0.1 eV were 0.4 eV from measured ones on average, and anion vacancies' 0.6 eV; formation energies were 0.5 eV off for Schottky and Frenkel pairs, nearly all in halides, and a like calculation of neutral oxygen vacancies was 0.8 eV off."}}, "run_times": {"this_property": ["Our DFT code, r²SCAN single point, 2 runs (9 atoms): 4 s (36 k-points) and 12 s (128 k-points) on 4 vCPUs.", "Our DFT code, r²SCAN single point with band energies, 3 runs (9 atoms): from 4 s (36 k-points, bands at 13 k-points) to 14 s (64 k-points, bands at 4 k-points) on 4 vCPUs, summing to 32 s.", "Our DFT code, HSE06 single point with band energies (9 atoms, 75 k-points, bands at 1 k-point): 70 s on 16 vCPUs (Intel Xeon).", "Our DFT code, r²SCAN DFPT Γ-point phonons, permittivity and Born charges with their ground state (9 atoms, 72 k-points, further k-points of its own for the field's response): 58 s on 16 vCPUs (AMD EPYC).", "pydefect, finite-size charge corrections, 19 runs: 1 to 3 s each on 4 vCPUs (AMD EPYC), summing to 43 s.", "Its runs, timed or not, include those on the perfect crystal, and any on an element, but not those behind its hull of competing phases."]}}